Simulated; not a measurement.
{"formula": "AuSc2NpO8", "space_group": "C2/m", "property": "spin–orbit splittings at the band edges", "method": {"name": "r²SCAN with spin–orbit coupling", "program": "dft", "known_error": "In our tests on 11 semiconductors with no atom heavier than tellurium, r²SCAN's split-off energies were typically 5% under the measured ones (in Carrier and Wei, arXiv:cond-mat/0403409), while its gaps are usually too narrow, and its spin splittings have had only one test against measurement (Sakano et al., arXiv:1205.3005)."}, "notes": ["The bands, and so the gap, were made self-consistent with spin–orbit coupling, with no atom moved.", "The crystal has an inversion, which with time reversal keeps every level twofold, so no band's spins are split.", "Coordinates of k are in the reciprocal axes of the conventional cell.", "The remaining notes are on the crystal's structure and ground state.", "Where empty 5f levels set the gap, that in r²SCAN can be far narrower than a hybrid functional's, and we haven't tested it against measurement."], "values": {"r²SCAN_gap_without_the_coupling_eV": 0.75, "r²SCAN_gap_with_the_coupling_eV": 0.7, "valence_top_at": "zone-boundary point k = (1, 0, 0)", "conduction_bottom_at": "near k = (0, 0.54, 0)", "valence_spin_splitting_meV": 0, "valence_spin_splitting_coefficient_α_eV_Å": 0, "conduction_spin_splitting_meV": 0, "conduction_spin_splitting_coefficient_α_eV_Å": 0}, "structure": {"cell": {"a": 7.111, "b": 6.607, "c": 6.665, "beta": 97.06}, "sites": [["Au", "2a", 0, 0, 0], ["Sc", "4i", 0.4718, 0, 0.2336], ["Np", "2c", 0, 0, 0.5], ["O", "4g", 0, 0.3035, 0], ["O", "4h", 0, 0.3005, 0.5], ["O", "4i", 0.1833, 0, 0.2499], ["O", "4i", 0.2203, 0, 0.6802]], "relaxed_in": "r²SCAN", "starting_structure": "a calculated one from the Alexandria database"}, "ground_state": {"method": "r²SCAN", "program": "dft", "energy_above_hull_meV_per_atom": 71, "magnetic_order": "none"}, "notes_on_the_results": {"notes": ["Without the coupling, neither edge is a threefold level that lies clear of the other bands, so no split-off energy is given."]}, "run_times": {"this_property": ["r²SCAN+SOC single point with band energies (12 atoms, 96 k-points, with a search for the band edges over many further k-points): 2.2 min on 16 vCPUs (Intel Xeon)."]}}